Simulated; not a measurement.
{"formula": "SrCuAu4Sn2", "space_group": "R-3m", "property": "orbital make-up of the electronic states", "method": {"name": "r²SCAN, with Löwdin's projections of the states", "program": "our DFT code", "known_error": "In our tests on 61 crystals, our DFT code and VASP agreed within 0.05 eV on a centre and 1 point on a share nine times in ten, but another choice of orbitals often changes a share by 10 to 60% of itself, and typically moves a centre by 0.1 eV, or by 0.3 for an early metal's d and 0.7 for a metal's p."}, "notes": ["Our DFT code projects the states on free atoms' orbitals, made orthogonal by Löwdin's method, and our own script averages over energy, so counts and shares are approximate.", "A shell's centre is the mean energy of the middle 80% of its filled states, over all its element's atoms, and its marks are the means around their 10% and 90% points. Its count includes its share of the bonds, so a formally empty shell has one too.", "Energies are from the Fermi level, and states are counted down to −12 eV, or −17 for Sn 5s and Sn 5p. A shell may have gaps between its marks, so its centre is a mean and needn't be a level. Weight in a distant band can pull a mark far out, and the centre too.", "Densities of states are of both spins, and are converged to about 5%, except beside narrow peaks and in dips. Those at the Fermi level are averaged over about 0.1 eV, so beside a steep edge they take in its tail.", "The rest of the states lies in shells that aren't named, such as most elements' outer s, or in no orbital, as between the atoms. Most metals' empty p shells aren't projected on, so their neighbours' counts and shares take in part of that weight.", "The empty d shell of Sr is projected on for the shares, and not for the counts.", "The d shell of Sr is wide enough to take in part of the neighbours' states, so its weight at the Fermi level can be too high.", "These states are calculated without spin–orbit coupling, which would split Au 5d and Sn 5p."], "values": {"filled_shells": {"Cu 3d": {"electrons_per_atom": 9.8, "centre_eV": -2.39, "lower_mark_eV": -4.2, "upper_mark_eV": -1.7}, "Au 5d": {"electrons_per_atom": 9.7, "centre_eV": -4.84, "lower_mark_eV": -6.1, "upper_mark_eV": -3.2}, "Sn 5s": {"electrons_per_atom": 1.7, "centre_eV": -7.49, "lower_mark_eV": -9.7, "upper_mark_eV": -1.8}, "Sn 5p": {"electrons_per_atom": 3.1, "centre_eV": -3.36, "lower_mark_eV": -6.5, "upper_mark_eV": -0.5}}, "states_at_the_fermi_level_per_eV_per_atom": 0.27, "mean_states_per_eV_per_atom_in_ranges_from_the_fermi_level": {"−1.5 to 0 eV": 0.39, "−0.3 to 0 eV": 0.3, "0 to 0.3 eV": 0.29, "0 to 1.5 eV": 0.31}, "shares_at_the_fermi_level_percent": {"Sn 5p": 39, "Sr 4d": 13, "Au 5d": 13, "Sn 5s": 6, "Cu 3d": 4, "the rest": 26}, "states_at_the_fermi_level_per_eV_per_atom_of_its_element": {"Sr 4d": 0.28, "Cu 3d": 0.076, "Au 5d": 0.069, "Sn 5s": 0.067, "Sn 5p": 0.42}}, "structure": {"cell": {"a": 4.619, "c": 28.272}, "sites": [["Sr", "3a", 0, 0, 0], ["Cu", "3b", 0, 0, 0.5], ["Au", "6c", 0, 0, 0.1454], ["Au", "6c", 0, 0, 0.4044], ["Sn", "6c", 0, 0, 0.2448]], "relaxed_in": "r²SCAN", "starting_structure": "a calculated one from the Alexandria database"}, "ground_state": {"method": "r²SCAN", "program": "our DFT code", "energy_above_hull_meV_per_atom": 77, "magnetic_order": "none"}, "notes_on_the_results": {"notes": ["Within 1.5 eV of the Fermi level the density of states, per eV and atom and averaged over about 0.1 eV, is highest (0.51) at −1.40 eV. Within 1.5 eV of the Fermi level it is lowest (0.25) at +0.90 eV."]}, "run_times": {"this_property": ["Our DFT code, r²SCAN single point with density of states, 2 runs (8 atoms, 9×9×9 k-mesh, 17×17×17 k-mesh for the density of states): 31 to 40 s each on 16 vCPUs (AMD EPYC).", "Of these, the runs added for the analysis of the shells (methods run: r²SCAN) used 11 vCPU-minutes.", "Of these, the runs added for the analysis of the Fermi level (methods run: r²SCAN) used 8.3 vCPU-minutes.", "A calculation may also rest on runs that weren't added for it."]}}